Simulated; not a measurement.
{"formula": "CrMnIr2", "space_group": "P4/mmm", "property": "surface energy and work function", "of": {"face": "(1 1 1)", "termination": "CrMnIr2, with CrMnIr2 at 2.19 Å beneath it as cut"}, "method": {"name": "r²SCAN on a slab", "program": "dft", "known_error": "In our r²SCAN tests on four faces of Fe and Ni, work functions were 0.25 to 1.0 eV too low, and Fe's mean surface energy matched measurement; other magnets' are untested."}, "notes": ["The slab was started in the crystal's magnetic order, and no other was tried at the face.", "The surface stress is rough: in our test on one face of a metal, it went from 0.8 to 1.9 N/m with the mesh and the thickness.", "The moments are sizes, for each element's outermost atoms, however deep those lie. Each is within a sphere whose radius is about 0.4 of its atom's shortest bond, so a change in that bond at the face changes the value by that alone.", "The cut breaks 16.1 Cr–Ir (2.66 Å), 16.1 Mn–Ir (2.66 Å), 8.1 Cr–Mn (2.72 Å) and 8.1 Ir–Ir (2.72 Å) bonds per nm², for the two new faces together.", "The slab is bare and stoichiometric. A learned potential (PET-OMat) chose its cut and starting positions, from which r²SCAN relaxed it. A reconstruction may have been missed, and no other thickness was tried.", "The values leave out spin–orbit coupling.", "The remaining notes are on the crystal's structure and ground state.", "r²SCAN can give a metal moments that are too large, or that the real one lacks, and can choose the wrong order."], "structure": {"cell": {"a": 3.84, "c": 3.678}, "sites": [["Cr", "1a", 0, 0, 0], ["Mn", "1c", 0.5, 0.5, 0], ["Ir", "2e", 0, 0.5, 0.5]], "relaxed_in": "r²SCAN", "starting_structure": "a calculated one from the Alexandria database", "slab": {"atoms": 20, "thickness_A": 10.9, "surface_cell": {"a": 5.32, "b": 5.32, "gamma": 61.4}}}, "values": {"surface_energy_J_per_m2": 2.38, "work_function_eV": 4.82, "tensile_surface_stress_averaged_over_directions_N_per_m": 1.4, "outer_atoms_move_out_from_slab_middle_A": {"Mn": 0.02, "Cr": 0.03, "Ir": -0.08}, "moment_within_spheres_of_topmost_atoms_μB": {"Mn": 3.79, "Cr": 3.17}, "their_moment_within_spheres_in_the_crystal_μB": {"Mn": 3.31, "Cr": 2.73}}, "ground_state": {"method": "r²SCAN", "program": "dft", "energy_above_hull_meV_per_atom": 0, "magnetic_order": "ferrimagnetic"}, "run_times": {"this_property": ["The learned potential PET-OMat, first guess at the structure, which DFT may not use (4 atoms): 11 s on 4 vCPUs (AMD EPYC).", "The learned potential PET-OMat, screening and relaxations of candidate slabs, 3 runs (at most 96 atoms): from 16 s (1 face) to 96 s (13 faces) on 16 vCPUs (AMD EPYC), summing to 2.2 min.", "r²SCAN relaxation in a fixed cell, 3 runs (spin-polarised, cell with vacuum): from 21 s (12 atoms, 100 k-points, 4 steps) to 42 s (20 atoms, 49 k-points, 6 steps) on 16 vCPUs, summing to 1.7 min.", "r²SCAN single point, 3 runs (spin-polarised, cell with vacuum): from 24 s (12 atoms, 225 k-points) to 36 s (20 atoms, 121 k-points) on 16 vCPUs, summing to 95 s.", "r²SCAN single point, 3 runs (4 atoms, spin-polarised): from 61 s (3,825 k-points) to 2.4 min (3,630 k-points) on 4 vCPUs (Intel Xeon), summing to 4.7 min.", "Together these used 1.8 vCPU-hours.", "These runs were for 3 cuts of its faces together."]}}